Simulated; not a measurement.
{"formula": "ZnSn0.625Ge0.375P2", "space_group": "I-42d", "property": "random alloy", "of": {"alloy": "ZnSn1-xGexP2", "x": 0.375}, "method": {"name": "r²SCAN on a special quasirandom cell of 128 atoms, at 0 K and without the entropy of mixing; the gap is HSE06's without spin–orbit coupling, self-consistent on one k-point, plus what a dense mesh adds in the end members, and with degenerate band edges averaged", "program": "The DFT code, and icet 4.0 for the arrangement", "known_error": "In our tests on 14 alloys of tetrahedral semiconductors, the gap (with spin–orbit coupling, where that was calculated) was on average 0.2 eV narrower than the measured one (mostly at low temperature); outside the nitrides the bowing was on average 0.1 eV off, and usually too small; and six alloys' interaction parameters lay on average 0.03 eV from those fitted to phase diagrams, usually above."}, "notes": ["A point with no name holds a band edge of an end member, and in the alloy may lie on a valley's slope.", "The gap with spin–orbit coupling is HSE06's, less the 0.02 eV that the coupling takes from the end members' gaps in r²SCAN, in proportion.", "The distances are means over each shared site's 4 nearest atoms.", "Our list of phases has no other structure of this formula, so none was compared.", "Coordinates of k are in the reciprocal axes of the conventional cell."], "values": {"band_gap_eV": 1.76, "band_gap_with_spin_orbit_eV": 1.74, "gap_type": "direct", "valence_top_at": "Γ", "conduction_bottom_at": "Γ", "gaps_to_the_conduction_edge_at_other_points_eV": {"zone-boundary point k = (0.5, 0.5, 0)": 1.87, "near k = (0.14, 0, 1)": 1.9, "near k = (0, 0, 0.66)": 2.09}, "bowing_at_this_x_eV": 0.73, "end_members_gaps_in_this_structure_eV": {"ZnSnP2": 1.68, "ZnGeP2": 1.89}, "mixing_energy_meV_per_atom": 9.6, "interaction_parameter_eV_per_shared_site": 0.164, "formation_energy_eV_per_atom": -0.271, "density_g_per_cm3": 4.4, "volume_Å3_per_atom": 21.58, "volume_above_vegards_law_percent": 0.1, "mean_nearest_neighbour_distances_Å": {"Sn–P": 2.51, "Ge–P": 2.36}}, "structure": {"cell": {"a": 5.573, "c": 11.116}, "sites": [["Zn", "4a", 0, 0, 0], [{"Sn": 0.625, "Ge": 0.375}, "4b", 0, 0, 0.5], ["P", "8d", 0.2379, 0.25, 0.125]], "relaxed_in": "r²SCAN", "starting_structure": "one between the relaxed ZnSnP2 and ZnGeP2, both begun in the structure of ZnSnP2, which is a calculated one from the Materials Project"}, "ground_state": {"method": "r²SCAN", "program": "dft", "energy_above_hull_meV_per_atom": 10}, "notes_on_the_results": {"notes": ["Two conduction states at Γ cross in this series. One is zinc blende's s-like state, which is the lower of the two in ZnSnP2. The cations' order folds the other to Γ from zinc blende's zone boundary, and it's the lower in ZnGeP2, whose least gap needn't be at Γ. This cell's edge is the s-like one, by an unfolding of its semilocal levels onto zinc blende, with the shift that HSE06 gives them in the end members. The bowing is taken between the end members' HSE06 gaps to that same state, which are 1.68 eV in ZnSnP2 and 2.36 in ZnGeP2.", "The structure is the supercell's average, in ZnSnP2's symmetry, and the atoms lie up to 0.16 Å from its sites. A learned potential took the relaxation's first steps, and DFT finished it.", "The formation energy is relative to hcp Zn, grey Sn, diamond Ge and black P (measured enthalpies usually start from red P or else from white P, which lies higher)."]}, "run_times": {"this_property": ["r²SCAN single point, 7 runs (8 atoms): from 5 s (32 k-points) to 12 s (128 k-points) on 4 vCPUs, summing to 64 s.", "r²SCAN relaxation, 2 runs (8 atoms, 75 k-points, 5 steps): 8 to 11 s each on 4 vCPUs.", "r²SCAN relaxation (128 atoms, 2×2×2 k-mesh, 4 steps): 3.5 min on 16 vCPUs (AMD EPYC).", "r²SCAN single point with band energies, 6 runs (8 atoms): from 7 s (16 k-points, bands at 4 k-points) to 11 s (75 k-points, bands at 16 k-points) on 4 vCPUs, summing to 57 s.", "r²SCAN single point with band energies (128 atoms, 1 k-point, bands at 7 k-points): 88 s on 16 vCPUs (AMD EPYC).", "r²SCAN+SOC single point with band energies, 3 runs (8 atoms): from 11 s (32 k-points, bands at 9 k-points) to 18 s (16 k-points, bands at 4 k-points) on 4 vCPUs, summing to 46 s.", "The learned potential PET-MAD, first guess at the structure, which DFT may not use (8 atoms): 17 s on 4 vCPUs (AMD EPYC).", "The learned potential PET-MAD, relaxations of the shaken end members, with the choice of their supercell (128 atoms): 63 s on 4 vCPUs (Intel Xeon).", "HSE06 single point with band energies, 4 runs (8 atoms, bands at 4 k-points): from 24 s (75 k-points) to 31 s (5×5×5 k-mesh) on 16 vCPUs (AMD EPYC), summing to 1.7 min.", "icet and the learned potential PET-MAD, search for a special quasirandom structure, and its relaxation to start DFT from (128 atoms): 46 s on 4 vCPUs (Intel Xeon).", "HSE06 single point with unfolded bands (128 atoms, 1 k-point, bands at 4 k-points): 36 min on 32 vCPUs (AMD EPYC).", "HSE06 single point with unfolded bands, 2 runs (8 atoms, 16 k-points, bands at 2 k-points): 85 to 98 s each on 16 vCPUs (Intel Xeon).", "r²SCAN single point with unfolded bands, 3 runs (bands at 2 k-points): from 3 s (8 atoms, 16 k-points) to 5.4 min (128 atoms, 1 k-point) on 16 vCPUs (Intel Xeon), summing to 5.5 min.", "Together these used 24 vCPU-hours.", "Of these, the runs added for a random alloy's supercell (methods run: r²SCAN, a learned potential, HSE06, r²SCAN+SOC) used 24 vCPU-hours.", "A calculation may also rest on runs that weren't added for it.", "Its runs, timed or not, include those on its pure end members."]}}